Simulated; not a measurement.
{"formula": "Sr3P4", "space_group": "Fdd2", "property": "Seebeck coefficient against doping and temperature", "of": {"carriers": "holes"}, "method": {"name": "Boltzmann equation at a constant relaxation time, on HSE06's bands with spin–orbit coupling, as our own script fitted them to its levels and r²SCAN's", "program": "The DFT code and BoltzTraP2 26.3.1", "known_error": "In our only tests with gaps over 1 eV in r²SCAN, on three oxides and TiCoSb, whose gaps reach 2.2 eV, it fell short of all 14 measured coefficients, typically by a third. Our checks add no k-points between the lines that a note describes, so a value can occasionally be off by several times what they show, above all where many bands cross near an edge, as in a supercell."}, "notes": ["Each mass is that of one parabolic band with as many holes and the same conductivity or Seebeck coefficient.", "The values without an axis are for grains of all orientations side by side.", "While one sign of carrier conducts, the coefficient depends on how the relaxation time changes with energy, and not on its length. The second set of values has scattering in proportion to the density of states, which in doped crystals missed measurements by more, nearly always falling short, and sometimes had the wrong sign.", "The highest power factor is sought among the dopings of 10¹⁷ to 10²¹ per cm³ that give the coefficient the carriers' own sign, and leave the Fermi level within 0.5 eV of the gap.", "Doping only moves the Fermi level in the static crystal's bands, which is crude at 10²¹ per cm³. Phonon drag and polarons are left out, and whether the crystal can be so doped or so heated isn't calculated."], "caution": "The crystal's structure or ground state is in some doubt; see the notes after the results.", "values": {"net_doping_per_cm3": [1e+18, 1e+19, 1e+20, 1e+21], "seebeck_coefficient_microvolt_per_K": {"300 K": [674, 476, 283, 100], "600 K": [737, 539, 341, 142], "900 K": [759, 566, 368, 167]}, "seebeck_coefficient_with_scattering_by_density_of_states_microvolt_per_K": {"300 K": [590, 394, 216, 106], "600 K": [713, 515, 320, 137], "900 K": [732, 550, 352, 154]}, "seebeck_coefficient_by_axis_microvolt_per_K": {"a": {"300 K": [684, 487, 293, 110], "600 K": [754, 556, 358, 161], "900 K": [779, 584, 386, 186]}, "b": {"300 K": [662, 464, 273, 103], "600 K": [732, 534, 336, 138], "900 K": [749, 559, 361, 159]}, "c": {"300 K": [673, 475, 280, 90], "600 K": [725, 526, 328, 125], "900 K": [744, 551, 352, 150]}}, "conductivity_over_relaxation_time_1e18_per_ohm_m_s": {"300 K": [0.016, 0.16, 1.6, 14], "600 K": [0.014, 0.14, 1.3, 12], "900 K": [0.012, 0.12, 1.2, 11]}, "conductivity_over_relaxation_time_by_axis_1e18_per_ohm_m_s": {"a": {"300 K": [0.016, 0.16, 1.5, 15], "600 K": [0.015, 0.15, 1.5, 14], "900 K": [0.014, 0.14, 1.4, 13]}, "b": {"300 K": [0.013, 0.13, 1.2, 10], "600 K": [0.01, 0.1, 1.0, 9.2], "900 K": [0.0087, 0.087, 0.86, 7.8]}, "c": {"300 K": [0.02, 0.2, 1.9, 17], "600 K": [0.016, 0.16, 1.5, 13], "900 K": [0.013, 0.13, 1.2, 11]}}, "undoped_seebeck_coefficient_microvolt_per_K": {"900 K": -442}, "undoped_seebeck_coefficient_with_scattering_by_density_of_states_microvolt_per_K": {"900 K": -714}, "undoped_seebeck_coefficient_by_axis_microvolt_per_K": {"a": {"900 K": -232}, "b": {"900 K": -630}, "c": {"900 K": -426}}, "undoped_conductivity_over_relaxation_time_1e18_per_ohm_m_s": {"900 K": 0.0014}, "undoped_conductivity_over_relaxation_time_by_axis_1e18_per_ohm_m_s": {"a": {"900 K": 0.0012}, "b": {"900 K": 0.0015}, "c": {"900 K": 0.0014}}, "undoped_carriers_of_each_sign_per_cm3": {"900 K": 3.2e+16}, "fermi_level_below_the_valence_band_top_eV": {"300 K": [-0.13, -0.07, -0.01, 0.08], "600 K": [-0.32, -0.2, -0.08, 0.06], "900 K": [-0.53, -0.35, -0.17, 0.03]}, "conductivity_mass_in_electron_masses": {"300 K": [1.8, 1.8, 1.8, 2.0], "600 K": [2.1, 2.1, 2.1, 2.3], "900 K": [2.4, 2.4, 2.4, 2.6]}, "seebeck_mass_in_electron_masses": {"300 K": [4.0, 4.1, 4.1, 3.6], "600 K": [3.3, 3.3, 3.3, 2.8], "900 K": [2.7, 2.7, 2.7, 2.4]}, "highest_power_factor_over_relaxation_time_1e10_W_per_m_K2_s": {"300 K": 18, "600 K": 27, "900 K": 30}, "doping_at_that_power_factor_per_cm3": {"300 K": 4e+20, "600 K": 6e+20, "900 K": 8e+20}, "seebeck_coefficient_at_that_power_factor_microvolt_per_K": {"300 K": 166, "600 K": 182, "900 K": 191}, "gap_of_these_bands_eV": 1.49}, "structure": {"cell": {"a": 14.26, "b": 17.33, "c": 5.833}, "sites": [["Sr", "8a", 0, 0, 0], ["Sr", "16b", 0.0022, 0.1684, 0.5048], ["P", "16b", 0.0808, 0.4988, 1.002], ["P", "16b", 0.0915, 0.1726, 0.9948]], "relaxed_in": "r²SCAN+rVV10", "starting_structure": "a measured one from the Crystallography Open Database"}, "ground_state": {"method": "r²SCAN+rVV10", "program": "dft", "energy_above_hull_meV_per_atom": 0, "magnetic_order": "none"}, "notes_on_the_results": {"notes": ["The bands are r²SCAN's, corrected by a fit to HSE06's own levels at 39 k-points. Near the edges the fit misses a point that is left out of it by about 8 meV, on average.", "The bands have a gap of 1.49 eV, against a gap of 1.09 eV in r²SCAN with spin–orbit coupling.", "Within 0.3 eV of their top, the valence bands have maxima at a point near k = (0.01, 0.01, 0.49) (2 valleys) and at the zone-boundary point k = (0, 1, 0) (one valley, with one spin, 0.12 eV lower). Here k is in the reciprocal axes of the conventional cell. Valleys with a barrier of under 15 meV between them count as one. Where the coupling parts the spins, a valley that is named for a point may lie beside it. Where two bands cross, the interpolation can make the crossing look like a valley.", "The sums count the calculated bands' states within 1.2 eV of the band edges, with BoltzTraP2's limit on the Fermi function's argument (fd._FD_XMAX) set to 60. For the second set, our script finds the mean squared velocity at each energy in bins of 0.005 meV, on up to eight randomly shifted k-meshes.", "BoltzTraP2 interpolated the bands from 851 k-points that symmetry leaves distinct, and misses further points near the edges by about 1 meV. The crystal's lattice planes lie up to 8.7 Å apart, so each k-point near a band edge was put on a line of 16 across the zone, at right angles to those planes. As a check, the sums were repeated with lines of half as many, and with a Fourier series that is smoother from one line to the next, each time with other random shifts. That changes the given tables of Seebeck coefficients and conductivities by 2% or less, with a coefficient's size taken as at least 86 μV/K and at most 500.", "At 900 K and light doping, the undoped crystal's own electrons and holes shrink the second set's values. Those values then hang on the gap.", "The undoped values hang on the gap, and the coefficient above all on the assumption that electrons and holes have the same relaxation time. At 900 K they hold only for a perfect crystal, since a real one's defects can outnumber so few carriers. At 300 and 600 K so few carriers cross the gap that they aren't given.", "The remaining notes are on the crystal's structure and ground state.", "At its size, the gap in r²SCAN+rVV10 is typically 20 to 40% too narrow, by our tests, and can be under half the real one."]}, "run_times": {"this_property": ["r²SCAN single point, 2 runs (14 atoms): 14 s (24 k-points) and 38 s (160 k-points) on 4 vCPUs (AMD EPYC).", "r²SCAN single point with band energies (14 atoms, 24 k-points, bands at 45 k-points): 9 s on 16 vCPUs (AMD EPYC).", "r²SCAN single point with band energies, 2 runs (14 atoms, 24 k-points): 17 s (bands at 15 k-points) and 23 s (bands at 26 k-points) on 4 vCPUs (AMD EPYC).", "r²SCAN+SOC single point with band energies, 10 runs (14 atoms, 24 k-points): from 17 s (bands at 6 k-points) to 2.6 min (bands at 137 k-points) on 16 vCPUs, summing to 14 min.", "Gaussian-process model of a hybrid's correction to the bands, 3 runs: 2 to 3 s each on 4 vCPUs (AMD EPYC), summing to 7 s.", "HSE06+SOC single point with band energies, 2 runs (14 atoms, 12 k-points, light settings): 5.4 min (bands at 15 k-points) and 5.5 min (bands at 18 k-points) on 16 vCPUs (AMD EPYC).", "BoltzTraP2, band interpolation and Boltzmann transport, 3 runs (14 atoms, 20 bands): from 15 s (851 irreducible k-points) to 26 s (636 irreducible k-points) on 4 vCPUs (AMD EPYC), summing to 65 s.", "BoltzTraP2, band interpolation and search for valleys (14 atoms, 20 bands, 312 irreducible k-points): 4 s on 4 vCPUs (AMD EPYC).", "Together these used 6.8 vCPU-hours."]}}